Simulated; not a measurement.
{"formula": "BaSc2Pt2", "space_group": "I4/mmm", "property": "optical response and colour of a metal", "method": {"name": "r²SCAN", "program": "dft", "known_error": "In our tests on 21 metals, its reflectance near 633 nm missed the measured one by 4 percentage points in the median, but by 19 to 28 in copper, TiN and AuAl₂, and in an earlier test by 38 in VN."}, "notes": ["The spectrum is that of independent particles, without local fields or spin–orbit coupling. The free electrons' damping isn't calculated, but taken as 0.1 eV. The transitions between bands are smeared by 0.1 eV, and their lifetimes, which would smooth peaks and dips, are left out.", "A reflectance is a flat surface's at normal incidence, and the colour is that of its mirror reflection in daylight. They and ε are means over polarisations. The film is free-standing and has that mean ε, and the sunlight is AM1.5G. The sphere is far smaller than the wavelength, and a value for a range is a mean over photon energy.", "The lowest plasmon is taken as the first energy at which ε₁ rises through zero with an ε₂ under 2, or under 5 if that zero is sharp. The strongest peak of energy loss can lie far higher. Over 8 eV ε₁ often grazes zero, so the plasmon can be many eV wide, and another zero could have counted. Its energy hasn't been tested against measurement."], "caution": "The crystal's structure or ground state is in some doubt; see the notes after the results.", "values": {"unscreened_plasma_energy_of_free_electrons_eV": 2.79, "least_unscreened_plasma_energy_over_polarisations_eV": 2.34, "polarisation_of_plasmon_and_onset": "across c", "lowest_plasmon_eV": 9.18, "interband_onset_eV": null, "reflectance_percent": {"450 nm": 37, "550 nm": 46, "633 nm": 56, "650 nm": 58}, "permittivity_at_633_nm": {"ε1": -5.1, "ε2": 12}, "interband_ε2": {"0.5 eV": 46, "0.75 eV": 36, "1 eV": 24, "1.25 eV": 21, "1.5 eV": 27, "2 eV": 11, "3 eV": 6.5, "5 eV": 8.7}, "plasmonic_quality_−ε1/ε2_at_633_nm": 0.43, "colour_CIELAB": {"L*": 74, "a*": 7, "b*": 12, "C*": 14}, "sunlight_absorbed_by_an_opaque_piece_percent": 47, "daylight_through_a_10_nm_film_percent": 42, "width_of_hyperbolic_range_eV": 0.0, "absorption_of_a_small_sphere_in_water_um2_per_um3": {"400 to 700 nm": 24, "700 to 1350 nm": 5.8}, "mean_interband_ε2_from_800_to_2500_nm": 29}, "structure": {"cell": {"a": 4.538, "c": 11.851}, "sites": [["Ba", "2a", 0, 0, 0], ["Sc", "4d", 0, 0.5, 0.25], ["Pt", "4e", 0, 0, 0.3778]], "relaxed_in": "r²SCAN", "starting_structure": "a calculated one from the Alexandria database"}, "ground_state": {"method": "r²SCAN", "program": "dft", "energy_above_hull_meV_per_atom": 57, "magnetic_order": "none"}, "notes_on_the_results": {"notes": ["The free electrons' plasma energy is 2.79 eV (3.0 across c and 2.3 along c). The plasmon is given for light polarised across c, where the crystal conducts best. That polarisation's ε₁ first rises through zero at 1.27 eV, but with an ε₂ of 22 that is too damped to count as a plasmon. The lowest zero that is sharp, or has little loss, is the plasmon at 9.18 eV.", "Up to 8 eV, the mean ε₂ of the transitions between bands has local peaks of 28 at 1.5 eV and 12 at 4.2 eV. For light polarised across c, the ε₂ of the transitions between bands is already over 1 at 0.3 eV, the lowest energy that is looked at, so no onset is given. A clear window, in which it stays under 1 just above the plasmon, is looked for only where the plasmon lies under 5 eV.", "Between 0.5 and 5 eV, a small sphere of it in water absorbs with its most prominent peak at 2.31 eV, where its cross-section for each volume is 31 μm² per μm³ and ε is −1.8 + 6.3i for the polarisation that absorbs most. By 5 eV that cross-section has risen further, to 60. The sphere's plasmon needs ε₁ near −3.5 and a small ε₂.", "From 2.69 eV to 4.28 eV, ε₁ is negative for one polarisation and positive for another, and that is the widest of several such stretches. But to count as hyperbolic it has to be larger in size than ε₂ in both, and no such range is 0.05 eV wide. Within that stretch it comes nearest at 2.92 eV, where ε is 2.2 + 4.7i across c and −5.7 + 12i along c.", "The remaining notes are on the crystal's structure and ground state.", "Spin–orbit coupling takes the ground state's density of states at the Fermi level from 0.72 to 0.54 per eV per atom. So large a change may come from a sharp peak, and is then unreliable."]}, "run_times": {"this_property": ["r²SCAN single point with independent-particle optics (5 atoms, 512 k-points, 95 bands, k·p interpolation between the k-points): 53 s on 4 vCPUs (AMD EPYC)."]}}